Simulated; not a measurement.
{"formula": "Cs2Tl3Br5", "space_group": "C2/m", "property": "effective masses", "method": {"name": "r²SCAN+rVV10 without spin–orbit coupling or phonons, as the bare bands' conductivity masses, averaged over each edge's carriers at 300 K", "program": "The DFT code and BoltzTraP2 26.3.1", "known_error": "Without spin–orbit coupling, masses in compounds of Tl, Pb, Bi, Po or At can be far off, and in our tests on two lead chalcogenides were about four times the measured ones or more."}, "notes": ["A carrier's mass is the harmonic mean over directions.", "The distance to the next band is the least at one k-point, among the states within 0.1 eV of the edge.", "Spin–orbit coupling on its heavy atoms can change the masses markedly.", "Coordinates of k are in the reciprocal axes of the conventional cell.", "The remaining notes are on the crystal's structure and ground state.", "Without spin–orbit coupling, the gap in r²SCAN+rVV10 of a halide of Tl or Pb is typically about 10% too narrow.", "With spin–orbit coupling a gap in r²SCAN+rVV10 is usually too narrow, so it needn't be nearer the real one than the gap without."], "values": {"electron_mass_mₑ": 1.0, "electron_masses_by_direction_mₑ": {"along b": 0.61, "at 2° from c": 0.95, "at 2° from the normal to the bc plane": 4.2}, "electron_density_of_states_mass_mₑ": 1.7, "effective_density_of_conduction_states_at_300_K_per_cm3": 5.5e+19, "conduction_bottom_at": "zone-boundary point k = (0.5, 0.5, 0)", "distance_to_the_next_conduction_band_eV": 0.34, "hole_mass_mₑ": 2.3, "hole_masses_by_direction_mₑ": {"at 20° from the normal to the bc plane": 1.2, "at 20° from c": 3.5, "along b": 4.7}, "hole_density_of_states_mass_mₑ": 3.7, "effective_density_of_valence_states_at_300_K_per_cm3": 1.8e+20, "valence_top_at": "near k = (0, 0.28, 0.5)", "distance_to_the_next_valence_band_eV": 0.09}, "structure": {"cell": {"a": 17.483, "b": 4.639, "c": 12.357, "beta": 126.57}, "sites": [["Cs", "4i", 0.1669, 0, 0.7655], ["Tl", "2a", 0, 0, 0], ["Tl", "4i", 0.387, 0, 0.6304], ["Br", "2d", 0, 0.5, 0.5], ["Br", "4i", 0.2061, 0, 0.304], ["Br", "4i", 0.4041, 0, 0.08]], "relaxed_in": "r²SCAN+rVV10", "starting_structure": "a calculated one from the Alexandria database"}, "ground_state": {"method": "r²SCAN+rVV10", "program": "dft", "energy_above_hull_meV_per_atom": 53, "magnetic_order": "none"}, "run_times": {"this_property": ["r²SCAN+rVV10 single point with band energies, 5 runs (10 atoms, 24 k-points): from 6 s (bands at 40 k-points) to 17 s (bands at 320 k-points) on 16 vCPUs (AMD EPYC), summing to 66 s.", "r²SCAN+rVV10 single point with band energies (10 atoms, 24 k-points, bands at 1 k-point): 8 s on 4 vCPUs (Intel Xeon).", "BoltzTraP2, band interpolation and Boltzmann transport (10 atoms, 4 bands, 533 irreducible k-points): 5 s on 4 vCPUs (AMD EPYC).", "Together these used 18 vCPU-minutes."]}}